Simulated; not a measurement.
{"material": "amorphous Nb₀.₉Mg₀.₁O₂.₃₅ on GaN", "family": "amorphous insulators on GaN and silicon carbide", "design": {"channel": "GaN", "host": "Nb", "guest": "Mg", "share": 0.1, "nitrogen": 0}, "what": "one periodic stack of amorphous Nb₀.₉Mg₀.₁O₂.₃₅ and GaN(0001), with two interfaces", "formula": "Ga120Mg3Nb28H18N120O82", "method": "Quenched from the melt with the learned potential PET-MAD, and partly relaxed in r²SCAN with the channel's inner planes held. The barriers use this stack's line-up, HSE06 edges for the channel, and dielectric-dependent PBE0 edges for the vibrating glass. The channel is two mirrored halves, whose backs are capped with hydrogen and face each other across a gap.", "check_against_measurements": {"summary": "Barriers for holes were compared with 18 photoemission values from three groups, mostly of simple oxides on GaN. A change of insulator within one group's values was 0.63 eV off, against 1.03 eV for predicting no change, but among the metal oxides alone it was hardly better than predicting no change. Barriers for electrons failed the same check (1.6 eV off, no better than no change), and oxynitrides, the interface's own dipole and the other properties are unchecked.", "properties": {"barrier for holes": {"bar": "missed, with an error in a change of 0.63 eV, where 0.5 was allowed and predicting no change gives 1.03", "least_change_taken_as_resolved": "0.65 eV"}}, "failed": {"barrier for electrons": "an error in a change of 1.63 eV, against a bar of 0.50 and 1.60 for predicting no change"}}, "known_limit": "Against 12 measured cases on GaN and SiC, ten of this method's conduction edges were within about 0.8 eV, as often high as low. MgO's was about 3 eV too low, and that of an oxide of Al and Ti 1.5 eV too high. So a change in the barrier for electrons between insulators was no better than predicting none.", "caveats": ["By our own rule, a cell is partly crystallised if its cations' strongest Bragg peak is over half a perfect crystal's. Glassy ones have 0.15 to 0.4 of it, and some lie between.", "The hybrid's gaps of these glasses can miss those of real films by about 2 eV either way. Silica's is 9.9 eV against a measured 8.9 (Afanas'ev and Stesmans, 2000), and MgO's barriers on GaN are 2.3 eV for holes and 0.1 for electrons, against a measured 1.2 and 2.8 (Supardan and colleagues, 2019)."], "quench_ps": 13.8, "partly_crystallised": false, "strongest_bragg_peak_of_the_cations": 0.232, "barriers_ev": {"electrons": 0.933, "holes": 1.377}, "r2scan_gap_at_one_k_point_ev": 2.007, "largest_force_left_ev_angstrom": 0.052, "structure_from_learned_potential": {"lattice_angstrom": [[9.567, 5.524, 0.0], [-9.567, 5.524, 0.0], [0.0, 0.0, 51.277]], "sites_fractional": [["Ga", 0.0044, 0.5019, 0.5457], ["Ga", 0.1625, 0.8302, 0.5483], ["Ga", 0.9998, 0.0034, 0.5449], ["Ga", 0.1637, 0.3315, 0.5476], ["Ga", 0.3378, 0.6703, 0.5479], ["Ga", 0.3333, 0.1677, 0.5458], ["Ga", 0.5037, 0.499, 0.5461], ["Ga", 0.6695, 0.8381, 0.5445], ["Ga", 0.4989, 0.0035, 0.5456], ["Ga", 0.6669, 0.334, 0.5487], ["Ga", 0.8332, 0.6725, 0.5472], ["Ga", 0.8296, 0.1684, 0.549], ["N", 0.1722, 0.6708, 0.5346], ["N", 0.3275, 0.997, 0.5349], ["N", 0.1668, 0.1684, 0.5336], ["N", 0.3342, 0.5001, 0.5361], ["N", 0.5003, 0.837, 0.534], ["N", 0.5029, 0.3322, 0.534], ["N", 0.6673, 0.6693, 0.5338], ["N", 0.8349, 0.0072, 0.5342], ["N", 0.6674, 0.1711, 0.5344], ["N", 0.8345, 0.5031, 0.536], ["N", 0.9997, 0.8344, 0.5342], ["N", 0.9973, 0.3308, 0.5349], ["Ga", 0.1681, 0.668, 0.4966], ["Ga", 0.3319, 0.9991, 0.4967], ["Ga", 0.1669, 0.1673, 0.4961], ["Ga", 0.3332, 0.5, 0.4971], ["Ga", 0.4994, 0.8336, 0.4962], ["Ga", 0.501, 0.3329, 0.4963], ["Ga", 0.6671, 0.6669, 0.4961], ["Ga", 0.8338, 0.002, 0.4963], ["Ga", 0.6675, 0.168, 0.4967], ["Ga", 0.8329, 0.5, 0.4971], ["Ga", 0.0002, 0.8331, 0.4964], ["Ga", 0.9992, 0.3319, 0.4968], ["N", 0.0, 0.5, 0.484], ["N", 0.1667, 0.8333, 0.484], ["N", 0.0, 0.0, 0.484], ["N", 0.1667, 0.3333, 0.484], ["N", 0.3333, 0.6667, 0.484], ["N", 0.3333, 0.1667, 0.484], ["N", 0.5, 0.5, 0.484], ["N", 0.6667, 0.8333, 0.484], ["N", 0.5, 0.0, 0.484], ["N", 0.6667, 0.3333, 0.484], ["N", 0.8333, 0.6667, 0.484], ["N", 0.8333, 0.1667, 0.484], ["Ga", 0.0, 0.5, 0.4459], ["Ga", 0.1667, 0.8333, 0.4459], ["Ga", 0.0, 0.0, 0.4459], ["Ga", 0.1667, 0.3333, 0.4459], ["Ga", 0.3333, 0.6667, 0.4459], ["Ga", 0.3333, 0.1667, 0.4459], ["Ga", 0.5, 0.5, 0.4459], ["Ga", 0.6667, 0.8333, 0.4459], ["Ga", 0.5, 0.0, 0.4459], ["Ga", 0.6667, 0.3333, 0.4459], ["Ga", 0.8333, 0.6667, 0.4459], ["Ga", 0.8333, 0.1667, 0.4459], ["N", 0.1667, 0.6667, 0.4334], ["N", 0.3333, 1.0, 0.4334], ["N", 0.1667, 0.1667, 0.4334], ["N", 0.3333, 0.5, 0.4334], ["N", 0.5, 0.8333, 0.4334], ["N", 0.5, 0.3333, 0.4334], ["N", 0.6667, 0.6667, 0.4334], ["N", 0.8333, 1.0, 0.4334], ["N", 0.6667, 0.1667, 0.4334], ["N", 0.8333, 0.5, 0.4334], ["N", 0.0, 0.8333, 0.4334], ["N", 1.0, 0.3333, 0.4334], ["Ga", 0.1667, 0.6667, 0.3952], ["Ga", 0.3333, 1.0, 0.3952], ["Ga", 0.1667, 0.1667, 0.3952], ["Ga", 0.3333, 0.5, 0.3952], ["Ga", 0.5, 0.8333, 0.3952], ["Ga", 0.5, 0.3333, 0.3952], ["Ga", 0.6667, 0.6667, 0.3952], ["Ga", 0.8333, 1.0, 0.3952], ["Ga", 0.6667, 0.1667, 0.3952], ["Ga", 0.8333, 0.5, 0.3952], ["Ga", 0.0, 0.8333, 0.3952], ["Ga", 1.0, 0.3333, 0.3952], ["N", 0.0, 0.5, 0.3827], ["N", 0.1667, 0.8333, 0.3827], ["N", 0.0, 0.0, 0.3827], ["N", 0.1667, 0.3333, 0.3827], ["N", 0.3333, 0.6667, 0.3827], ["N", 0.3333, 0.1667, 0.3827], ["N", 0.5, 0.5, 0.3827], ["N", 0.6667, 0.8333, 0.3827], ["N", 0.5, 0.0, 0.3827], ["N", 0.6667, 0.3333, 0.3827], ["N", 0.8333, 0.6667, 0.3827], ["N", 0.8333, 0.1667, 0.3827], ["Ga", 0.0, 0.5, 0.3446], ["Ga", 0.1667, 0.8333, 0.3446], ["Ga", 0.0, 0.0, 0.3446], ["Ga", 0.1667, 0.3333, 0.3446], ["Ga", 0.3333, 0.6667, 0.3446], ["Ga", 0.3333, 0.1667, 0.3446], ["Ga", 0.5, 0.5, 0.3446], ["Ga", 0.6667, 0.8333, 0.3446], ["Ga", 0.5, 0.0, 0.3446], ["Ga", 0.6667, 0.3333, 0.3446], ["Ga", 0.8333, 0.6667, 0.3446], ["Ga", 0.8333, 0.1667, 0.3446], ["N", 0.1667, 0.6667, 0.3321], ["N", 0.3333, 1.0, 0.3321], ["N", 0.1667, 0.1667, 0.3321], ["N", 0.3333, 0.5, 0.3321], ["N", 0.5, 0.8333, 0.3321], ["N", 0.5, 0.3333, 0.3321], ["N", 0.6667, 0.6667, 0.3321], ["N", 0.8333, 1.0, 0.3321], ["N", 0.6667, 0.1667, 0.3321], ["N", 0.8333, 0.5, 0.3321], ["N", 0.0, 0.8333, 0.3321], ["N", 1.0, 0.3333, 0.3321], ["H", 0.3333, 1.0, 0.3122], ["H", 0.1667, 0.1667, 0.3122], ["H", 0.3333, 0.5, 0.3122], ["H", 0.5, 0.8333, 0.3122], ["H", 0.6667, 0.6667, 0.3122], ["H", 0.6667, 0.1667, 0.3122], ["H", 0.8333, 0.5, 0.3122], ["H", 0.0, 0.8333, 0.3122], ["H", 1.0, 0.3333, 0.3122], ["Ga", 0.0041, 0.5016, 0.0016], ["Ga", 0.1721, 0.8371, 0.0018], ["Ga", 0.0022, 0.0037, 0.0057], ["Ga", 0.1731, 0.3404, 0.0018], ["Ga", 0.3351, 0.6694, 0.0016], ["Ga", 0.3363, 0.1688, 0.9961], ["Ga", 0.5025, 0.5, 0.9992], ["Ga", 0.6602, 0.8308, 0.9974], ["Ga", 0.5006, 0.0017, 0.0001], ["Ga", 0.6697, 0.3338, 0.0012], ["Ga", 0.8374, 0.6699, 0.0017], ["Ga", 0.8426, 0.1727, 0.9972], ["N", 0.1682, 0.669, 0.0142], ["N", 0.3366, 0.0058, 0.0124], ["N", 0.1696, 0.1697, 0.0124], ["N", 0.3416, 0.5051, 0.0131], ["N", 0.5027, 0.8372, 0.0132], ["N", 0.5012, 0.3333, 0.0121], ["N", 0.6683, 0.6702, 0.0118], ["N", 0.8309, 0.9989, 0.0105], ["N", 0.6732, 0.1675, 0.0112], ["N", 0.8368, 0.5023, 0.0133], ["N", 0.003, 0.8371, 0.0131], ["N", 0.0025, 0.3339, 0.0134], ["Ga", 0.167, 0.6666, 0.0514], ["Ga", 0.3345, 0.0018, 0.0503], ["Ga", 0.1694, 0.1685, 0.0509], ["Ga", 0.3353, 0.5013, 0.0509], ["Ga", 0.5005, 0.834, 0.0506], ["Ga", 0.4995, 0.3331, 0.0501], ["Ga", 0.6659, 0.6672, 0.0501], ["Ga", 0.8307, 0.9997, 0.0502], ["Ga", 0.6679, 0.1666, 0.05], ["Ga", 0.8339, 0.4999, 0.051], ["Ga", 0.0005, 0.8326, 0.0516], ["Ga", 0.9998, 0.3329, 0.0508], ["N", 0.0, 0.5, 0.0631], ["N", 0.1667, 0.8333, 0.0631], ["N", 0.0, 0.0, 0.0631], ["N", 0.1667, 0.3333, 0.0631], ["N", 0.3333, 0.6667, 0.0631], ["N", 0.3333, 0.1667, 0.0631], ["N", 0.5, 0.5, 0.0631], ["N", 0.6667, 0.8333, 0.0631], ["N", 0.5, 0.0, 0.0631], ["N", 0.6667, 0.3333, 0.0631], ["N", 0.8333, 0.6667, 0.0631], ["N", 0.8333, 0.1667, 0.0631], ["Ga", 0.0, 0.5, 0.1013], ["Ga", 0.1667, 0.8333, 0.1013], ["Ga", 0.0, 0.0, 0.1013], ["Ga", 0.1667, 0.3333, 0.1013], ["Ga", 0.3333, 0.6667, 0.1013], ["Ga", 0.3333, 0.1667, 0.1013], ["Ga", 0.5, 0.5, 0.1013], ["Ga", 0.6667, 0.8333, 0.1013], ["Ga", 0.5, 0.0, 0.1013], ["Ga", 0.6667, 0.3333, 0.1013], ["Ga", 0.8333, 0.6667, 0.1013], ["Ga", 0.8333, 0.1667, 0.1013], ["N", 0.1667, 0.6667, 0.1138], ["N", 0.3333, 1.0, 0.1138], ["N", 0.1667, 0.1667, 0.1138], ["N", 0.3333, 0.5, 0.1138], ["N", 0.5, 0.8333, 0.1138], ["N", 0.5, 0.3333, 0.1138], ["N", 0.6667, 0.6667, 0.1138], ["N", 0.8333, 1.0, 0.1138], ["N", 0.6667, 0.1667, 0.1138], ["N", 0.8333, 0.5, 0.1138], ["N", 0.0, 0.8333, 0.1138], ["N", 1.0, 0.3333, 0.1138], ["Ga", 0.1667, 0.6667, 0.1519], ["Ga", 0.3333, 1.0, 0.1519], ["Ga", 0.1667, 0.1667, 0.1519], ["Ga", 0.3333, 0.5, 0.1519], ["Ga", 0.5, 0.8333, 0.1519], ["Ga", 0.5, 0.3333, 0.1519], ["Ga", 0.6667, 0.6667, 0.1519], ["Ga", 0.8333, 1.0, 0.1519], ["Ga", 0.6667, 0.1667, 0.1519], ["Ga", 0.8333, 0.5, 0.1519], ["Ga", 0.0, 0.8333, 0.1519], ["Ga", 1.0, 0.3333, 0.1519], ["N", 0.0, 0.5, 0.1644], ["N", 0.1667, 0.8333, 0.1644], ["N", 0.0, 0.0, 0.1644], ["N", 0.1667, 0.3333, 0.1644], ["N", 0.3333, 0.6667, 0.1644], ["N", 0.3333, 0.1667, 0.1644], ["N", 0.5, 0.5, 0.1644], ["N", 0.6667, 0.8333, 0.1644], ["N", 0.5, 0.0, 0.1644], ["N", 0.6667, 0.3333, 0.1644], ["N", 0.8333, 0.6667, 0.1644], ["N", 0.8333, 0.1667, 0.1644], ["Ga", 0.0, 0.5, 0.2026], ["Ga", 0.1667, 0.8333, 0.2026], ["Ga", 0.0, 0.0, 0.2026], ["Ga", 0.1667, 0.3333, 0.2026], ["Ga", 0.3333, 0.6667, 0.2026], ["Ga", 0.3333, 0.1667, 0.2026], ["Ga", 0.5, 0.5, 0.2026], ["Ga", 0.6667, 0.8333, 0.2026], ["Ga", 0.5, 0.0, 0.2026], ["Ga", 0.6667, 0.3333, 0.2026], ["Ga", 0.8333, 0.6667, 0.2026], ["Ga", 0.8333, 0.1667, 0.2026], ["N", 0.1667, 0.6667, 0.2151], ["N", 0.3333, 1.0, 0.2151], ["N", 0.1667, 0.1667, 0.2151], ["N", 0.3333, 0.5, 0.2151], ["N", 0.5, 0.8333, 0.2151], ["N", 0.5, 0.3333, 0.2151], ["N", 0.6667, 0.6667, 0.2151], ["N", 0.8333, 1.0, 0.2151], ["N", 0.6667, 0.1667, 0.2151], ["N", 0.8333, 0.5, 0.2151], ["N", 0.0, 0.8333, 0.2151], ["N", 1.0, 0.3333, 0.2151], ["H", 0.3333, 1.0, 0.235], ["H", 0.1667, 0.1667, 0.235], ["H", 0.3333, 0.5, 0.235], ["H", 0.5, 0.8333, 0.235], ["H", 0.6667, 0.6667, 0.235], ["H", 0.6667, 0.1667, 0.235], ["H", 0.8333, 0.5, 0.235], ["H", 0.0, 0.8333, 0.235], ["H", 1.0, 0.3333, 0.235], ["O", 0.3245, 0.9212, 0.6675], ["O", 0.5745, 0.949, 0.9125], ["Nb", 0.9029, 0.0539, 0.7074], ["Nb", 0.2312, 0.2279, 0.6055], ["O", 0.165, 0.0318, 0.6197], ["Nb", 0.1543, 0.676, 0.9476], ["O", 0.5355, 0.5029, 0.9629], ["O", 0.9319, 0.9429, 0.6843], ["O", 0.1514, 0.749, 0.8722], ["O", 0.626, 0.6384, 0.672], ["O", 0.2216, 0.7446, 0.6285], ["Nb", 0.323, 0.7517, 0.6596], ["O", 0.7915, 0.8138, 0.7701], ["O", 0.1513, 0.2995, 0.583], ["O", 0.8008, 0.4233, 0.6993], ["O", 0.6912, 0.3601, 0.9652], ["O", 0.6207, 0.463, 0.636], ["O", 0.3151, 0.4507, 0.6679], ["O", 0.4585, 0.8537, 0.8607], ["Nb", 0.0856, 0.8035, 0.8021], ["O", 0.844, 0.0611, 0.7978], ["O", 0.3287, 0.6922, 0.9665], ["O", 0.3085, 0.7586, 0.9233], ["O", 0.6747, 0.8532, 0.58], ["O", 0.7844, 0.129, 0.693], ["Nb", 0.214, 0.73, 0.752], ["O", 0.6189, 0.8234, 0.9621], ["Nb", 0.638, 0.1349, 0.606], ["Nb", 0.071, 0.5795, 0.8914], ["Nb", 0.6252, 0.3502, 0.8877], ["O", 0.7657, 0.9787, 0.876], ["O", 0.4695, 0.6252, 0.7208], ["O", 0.6775, 0.1, 0.8396], ["Nb", 0.6957, 0.5121, 0.6028], ["O", 0.0522, 0.6304, 0.7833], ["O", 0.7486, 0.2359, 0.6408], ["O", 0.807, 0.3626, 0.8162], ["O", 0.9617, 0.6865, 0.6777], ["Nb", 0.7596, 0.2616, 0.6763], ["Nb", 0.8557, 0.5091, 0.838], ["O", 0.2268, 0.5723, 0.8738], ["O", 0.4493, 0.283, 0.9002], ["O", 0.9649, 0.2413, 0.8469], ["Nb", 0.4893, 0.8571, 0.9432], ["O", 0.5888, 0.955, 0.622], ["Nb", 0.1238, 0.3492, 0.6619], ["Nb", 0.5397, 0.7818, 0.6051], ["O", 0.716, 0.4955, 0.9131], ["O", 0.8968, 0.4786, 0.8745], ["Nb", 0.6318, 0.0124, 0.875], ["O", 0.0594, 0.5101, 0.5796], ["Nb", 0.1379, 0.5285, 0.8007], ["O", 0.1172, 0.7976, 0.5843], ["O", 0.9009, 0.5599, 0.619], ["O", 0.2253, 0.8415, 0.8242], ["Nb", 0.9889, 0.5621, 0.6944], ["Nb", 0.0722, 0.5792, 0.6124], ["Nb", 0.0607, 0.3124, 0.9424], ["O", 0.564, 0.1998, 0.6823], ["Nb", 0.9203, 0.9808, 0.776], ["O", 0.1222, 0.2152, 0.924], ["Nb", 0.8497, 0.2021, 0.8219], ["O", 0.4942, 0.9943, 0.964], ["O", 0.9079, 0.6806, 0.8214], ["O", 0.0332, 0.5055, 0.9663], ["O", 0.788, 0.1671, 0.5846], ["O", 0.155, 0.8172, 0.9663], ["O", 0.1065, 0.4586, 0.6325], ["O", 0.2076, 0.8731, 0.7694], ["O", 0.6847, 0.3463, 0.5866], ["O", 0.3854, 0.8307, 0.734], ["O", 0.0878, 0.2052, 0.6391], ["Mg", 0.0742, 0.03, 0.6546], ["O", 0.4182, 0.6737, 0.6386], ["O", 0.0322, 0.3433, 0.797], ["O", 0.3266, 0.1745, 0.9622], ["O", 0.3827, 0.697, 0.5835], ["O", 0.1899, 0.6256, 0.6814], ["O", 0.9232, 0.8378, 0.635], ["O", 0.5599, 0.4951, 0.5797], ["O", 0.2522, 0.6028, 0.7685], ["O", 0.9716, 0.3939, 0.6747], ["O", 0.3042, 0.6206, 0.8213], ["O", 0.2709, 0.1471, 0.6675], ["O", 0.8365, 0.6638, 0.9654], ["O", 0.482, 0.1508, 0.6266], ["Nb", 0.4964, 0.5444, 0.6474], ["Nb", 0.012, 0.868, 0.6026], ["O", 0.979, 0.0714, 0.7413], ["O", 0.0535, 0.9552, 0.7963], ["O", 0.2009, 0.376, 0.9668], ["O", 0.7213, 0.9104, 0.7204], ["O", 0.0564, 0.5593, 0.8324], ["Nb", 0.5231, 0.7971, 0.716], ["Mg", 0.8293, 0.7489, 0.668], ["Mg", 0.3031, 0.2243, 0.9289], ["O", 0.6562, 0.202, 0.8876], ["O", 0.8346, 0.6888, 0.5841], ["O", 0.3309, 0.1934, 0.5807], ["O", 0.0539, 0.225, 0.6918], ["O", 0.5051, 0.0404, 0.5806], ["O", 0.6676, 0.4391, 0.8544], ["Nb", 0.2806, 0.7198, 0.8505], ["O", 0.991, 0.9887, 0.581], ["O", 0.0311, 0.6636, 0.9198], ["O", 0.8987, 0.1937, 0.9625], ["Nb", 0.4084, 0.1118, 0.6597], ["O", 0.3658, 0.378, 0.6228], ["Nb", 0.694, 0.5096, 0.9495], ["O", 0.6133, 0.6676, 0.6182], ["O", 0.067, 0.6394, 0.7275], ["O", 0.4903, 0.8247, 0.6811], ["O", 0.0871, 0.4606, 0.9189]]}, "structure_after_r2scan": {"lattice_angstrom": [[9.567, 5.524, 0.0], [-9.567, 5.524, 0.0], [0.0, 0.0, 51.277]], "sites_fractional": [["Ga", 0.0025, 0.4997, 0.5457], ["Ga", 0.1622, 0.8295, 0.5476], ["Ga", 0.9991, 0.0014, 0.5458], ["Ga", 0.1617, 0.3285, 0.5478], ["Ga", 0.3366, 0.6677, 0.5478], ["Ga", 0.3314, 0.1655, 0.5459], ["Ga", 0.5015, 0.4972, 0.5463], ["Ga", 0.6678, 0.8352, 0.5449], ["Ga", 0.4971, 0.0001, 0.5454], ["Ga", 0.6643, 0.331, 0.5483], ["Ga", 0.8314, 0.6687, 0.5475], ["Ga", 0.8276, 0.1666, 0.5493], ["N", 0.1706, 0.6681, 0.5347], ["N", 0.3274, 0.9961, 0.5346], ["N", 0.165, 0.1658, 0.5337], ["N", 0.3319, 0.4971, 0.5359], ["N", 0.4997, 0.8344, 0.5339], ["N", 0.5004, 0.3301, 0.5341], ["N", 0.6663, 0.6669, 0.5339], ["N", 0.834, 0.005, 0.5348], ["N", 0.6655, 0.1683, 0.5344], ["N", 0.8327, 0.5004, 0.5358], ["N", 0.9973, 0.8325, 0.5343], ["N", 0.9958, 0.3287, 0.5349], ["Ga", 0.1679, 0.6676, 0.4967], ["Ga", 0.332, 0.9992, 0.4966], ["Ga", 0.1665, 0.1669, 0.4963], ["Ga", 0.3328, 0.4994, 0.4972], ["Ga", 0.4995, 0.8333, 0.4962], ["Ga", 0.5006, 0.3327, 0.4964], ["Ga", 0.6671, 0.6666, 0.4962], ["Ga", 0.8339, 0.0019, 0.4966], ["Ga", 0.6673, 0.1676, 0.4967], ["Ga", 0.8327, 0.4999, 0.4971], ["Ga", 0.9996, 0.8331, 0.4965], ["Ga", 0.9991, 0.3316, 0.4969], ["N", 0.0, 0.5, 0.484], ["N", 0.1667, 0.8333, 0.484], ["N", 0.0, 0.0, 0.484], ["N", 0.1667, 0.3333, 0.484], ["N", 0.3333, 0.6667, 0.484], ["N", 0.3333, 0.1667, 0.484], ["N", 0.5, 0.5, 0.484], ["N", 0.6667, 0.8333, 0.484], ["N", 0.5, 0.0, 0.484], ["N", 0.6667, 0.3333, 0.484], ["N", 0.8333, 0.6667, 0.484], ["N", 0.8333, 0.1667, 0.484], ["Ga", 0.0, 0.5, 0.4459], ["Ga", 0.1667, 0.8333, 0.4459], ["Ga", 0.0, 0.0, 0.4459], ["Ga", 0.1667, 0.3333, 0.4459], ["Ga", 0.3333, 0.6667, 0.4459], ["Ga", 0.3333, 0.1667, 0.4459], ["Ga", 0.5, 0.5, 0.4459], ["Ga", 0.6667, 0.8333, 0.4459], ["Ga", 0.5, 0.0, 0.4459], ["Ga", 0.6667, 0.3333, 0.4459], ["Ga", 0.8333, 0.6667, 0.4459], ["Ga", 0.8333, 0.1667, 0.4459], ["N", 0.1667, 0.6667, 0.4334], ["N", 0.3333, 1.0, 0.4334], ["N", 0.1667, 0.1667, 0.4334], ["N", 0.3333, 0.5, 0.4334], ["N", 0.5, 0.8333, 0.4334], ["N", 0.5, 0.3333, 0.4334], ["N", 0.6667, 0.6667, 0.4334], ["N", 0.8333, 1.0, 0.4334], ["N", 0.6667, 0.1667, 0.4334], ["N", 0.8333, 0.5, 0.4334], ["N", 0.0, 0.8333, 0.4334], ["N", 1.0, 0.3333, 0.4334], ["Ga", 0.1667, 0.6667, 0.3952], ["Ga", 0.3333, 1.0, 0.3952], ["Ga", 0.1667, 0.1667, 0.3952], ["Ga", 0.3333, 0.5, 0.3952], ["Ga", 0.5, 0.8333, 0.3952], ["Ga", 0.5, 0.3333, 0.3952], ["Ga", 0.6667, 0.6667, 0.3952], ["Ga", 0.8333, 1.0, 0.3952], ["Ga", 0.6667, 0.1667, 0.3952], ["Ga", 0.8333, 0.5, 0.3952], ["Ga", 0.0, 0.8333, 0.3952], ["Ga", 1.0, 0.3333, 0.3952], ["N", 0.0, 0.5, 0.3827], ["N", 0.1667, 0.8333, 0.3827], ["N", 0.0, 0.0, 0.3827], ["N", 0.1667, 0.3333, 0.3827], ["N", 0.3333, 0.6667, 0.3827], ["N", 0.3333, 0.1667, 0.3827], ["N", 0.5, 0.5, 0.3827], ["N", 0.6667, 0.8333, 0.3827], ["N", 0.5, 0.0, 0.3827], ["N", 0.6667, 0.3333, 0.3827], ["N", 0.8333, 0.6667, 0.3827], ["N", 0.8333, 0.1667, 0.3827], ["Ga", 0.0, 0.5, 0.3446], ["Ga", 0.1667, 0.8333, 0.3446], ["Ga", 0.0, 0.0, 0.3446], ["Ga", 0.1667, 0.3333, 0.3446], ["Ga", 0.3333, 0.6667, 0.3446], ["Ga", 0.3333, 0.1667, 0.3446], ["Ga", 0.5, 0.5, 0.3446], ["Ga", 0.6667, 0.8333, 0.3446], ["Ga", 0.5, 0.0, 0.3446], ["Ga", 0.6667, 0.3333, 0.3446], ["Ga", 0.8333, 0.6667, 0.3446], ["Ga", 0.8333, 0.1667, 0.3446], ["N", 0.1667, 0.6667, 0.3321], ["N", 0.3333, 1.0, 0.3321], ["N", 0.1667, 0.1667, 0.3321], ["N", 0.3333, 0.5, 0.3321], ["N", 0.5, 0.8333, 0.3321], ["N", 0.5, 0.3333, 0.3321], ["N", 0.6667, 0.6667, 0.3321], ["N", 0.8333, 1.0, 0.3321], ["N", 0.6667, 0.1667, 0.3321], ["N", 0.8333, 0.5, 0.3321], ["N", 0.0, 0.8333, 0.3321], ["N", 1.0, 0.3333, 0.3321], ["H", 0.3333, 1.0, 0.3122], ["H", 0.1667, 0.1667, 0.3122], ["H", 0.3333, 0.5, 0.3122], ["H", 0.5, 0.8333, 0.3122], ["H", 0.6667, 0.6667, 0.3122], ["H", 0.6667, 0.1667, 0.3122], ["H", 0.8333, 0.5, 0.3122], ["H", 0.0, 0.8333, 0.3122], ["H", 1.0, 0.3333, 0.3122], ["Ga", 0.0035, 0.5004, 0.001], ["Ga", 0.17, 0.8364, 0.0016], ["Ga", 0.0009, 0.0025, 0.0055], ["Ga", 0.1701, 0.3384, 0.0002], ["Ga", 0.3334, 0.6684, 0.0016], ["Ga", 0.3348, 0.167, 0.9963], ["Ga", 0.5014, 0.4982, 0.9992], ["Ga", 0.659, 0.8285, 0.9981], ["Ga", 0.4993, 0.0003, 0.0002], ["Ga", 0.6683, 0.3325, 0.0014], ["Ga", 0.8347, 0.6669, 0.0004], ["Ga", 0.8383, 0.168, 0.9985], ["N", 0.167, 0.6687, 0.0141], ["N", 0.3351, 0.0036, 0.0125], ["N", 0.1682, 0.1693, 0.0122], ["N", 0.3382, 0.5022, 0.0124], ["N", 0.5009, 0.8355, 0.0134], ["N", 0.4999, 0.3318, 0.0123], ["N", 0.6672, 0.6676, 0.0119], ["N", 0.8292, 0.9959, 0.0115], ["N", 0.6708, 0.1658, 0.0117], ["N", 0.8364, 0.5014, 0.013], ["N", 0.0001, 0.8346, 0.0127], ["N", 0.0011, 0.3323, 0.013], ["Ga", 0.1668, 0.6667, 0.0512], ["Ga", 0.3343, 0.0015, 0.0503], ["Ga", 0.1692, 0.1688, 0.0507], ["Ga", 0.3346, 0.5006, 0.0505], ["Ga", 0.5002, 0.8339, 0.0507], ["Ga", 0.4993, 0.3329, 0.0501], ["Ga", 0.6661, 0.6668, 0.05], ["Ga", 0.8306, 0.9991, 0.0505], ["Ga", 0.6673, 0.1663, 0.0502], ["Ga", 0.834, 0.5001, 0.0507], ["Ga", 0.9998, 0.832, 0.0513], ["Ga", 0.0, 0.3331, 0.0506], ["N", 0.0, 0.5, 0.0631], ["N", 0.1667, 0.8333, 0.0631], ["N", 0.0, 0.0, 0.0631], ["N", 0.1667, 0.3333, 0.0631], ["N", 0.3333, 0.6667, 0.0631], ["N", 0.3333, 0.1667, 0.0631], ["N", 0.5, 0.5, 0.0631], ["N", 0.6667, 0.8333, 0.0631], ["N", 0.5, 0.0, 0.0631], ["N", 0.6667, 0.3333, 0.0631], ["N", 0.8333, 0.6667, 0.0631], ["N", 0.8333, 0.1667, 0.0631], ["Ga", 0.0, 0.5, 0.1013], ["Ga", 0.1667, 0.8333, 0.1013], ["Ga", 0.0, 0.0, 0.1013], ["Ga", 0.1667, 0.3333, 0.1013], ["Ga", 0.3333, 0.6667, 0.1013], ["Ga", 0.3333, 0.1667, 0.1013], ["Ga", 0.5, 0.5, 0.1013], ["Ga", 0.6667, 0.8333, 0.1013], ["Ga", 0.5, 0.0, 0.1013], ["Ga", 0.6667, 0.3333, 0.1013], ["Ga", 0.8333, 0.6667, 0.1013], ["Ga", 0.8333, 0.1667, 0.1013], ["N", 0.1667, 0.6667, 0.1138], ["N", 0.3333, 1.0, 0.1138], ["N", 0.1667, 0.1667, 0.1138], ["N", 0.3333, 0.5, 0.1138], ["N", 0.5, 0.8333, 0.1138], ["N", 0.5, 0.3333, 0.1138], ["N", 0.6667, 0.6667, 0.1138], ["N", 0.8333, 1.0, 0.1138], ["N", 0.6667, 0.1667, 0.1138], ["N", 0.8333, 0.5, 0.1138], ["N", 0.0, 0.8333, 0.1138], ["N", 1.0, 0.3333, 0.1138], ["Ga", 0.1667, 0.6667, 0.1519], ["Ga", 0.3333, 1.0, 0.1519], ["Ga", 0.1667, 0.1667, 0.1519], ["Ga", 0.3333, 0.5, 0.1519], ["Ga", 0.5, 0.8333, 0.1519], ["Ga", 0.5, 0.3333, 0.1519], ["Ga", 0.6667, 0.6667, 0.1519], ["Ga", 0.8333, 1.0, 0.1519], ["Ga", 0.6667, 0.1667, 0.1519], ["Ga", 0.8333, 0.5, 0.1519], ["Ga", 0.0, 0.8333, 0.1519], ["Ga", 1.0, 0.3333, 0.1519], ["N", 0.0, 0.5, 0.1644], ["N", 0.1667, 0.8333, 0.1644], ["N", 0.0, 0.0, 0.1644], ["N", 0.1667, 0.3333, 0.1644], ["N", 0.3333, 0.6667, 0.1644], ["N", 0.3333, 0.1667, 0.1644], ["N", 0.5, 0.5, 0.1644], ["N", 0.6667, 0.8333, 0.1644], ["N", 0.5, 0.0, 0.1644], ["N", 0.6667, 0.3333, 0.1644], ["N", 0.8333, 0.6667, 0.1644], ["N", 0.8333, 0.1667, 0.1644], ["Ga", 0.0, 0.5, 0.2026], ["Ga", 0.1667, 0.8333, 0.2026], ["Ga", 0.0, 0.0, 0.2026], ["Ga", 0.1667, 0.3333, 0.2026], ["Ga", 0.3333, 0.6667, 0.2026], ["Ga", 0.3333, 0.1667, 0.2026], ["Ga", 0.5, 0.5, 0.2026], ["Ga", 0.6667, 0.8333, 0.2026], ["Ga", 0.5, 0.0, 0.2026], ["Ga", 0.6667, 0.3333, 0.2026], ["Ga", 0.8333, 0.6667, 0.2026], ["Ga", 0.8333, 0.1667, 0.2026], ["N", 0.1667, 0.6667, 0.2151], ["N", 0.3333, 1.0, 0.2151], ["N", 0.1667, 0.1667, 0.2151], ["N", 0.3333, 0.5, 0.2151], ["N", 0.5, 0.8333, 0.2151], ["N", 0.5, 0.3333, 0.2151], ["N", 0.6667, 0.6667, 0.2151], ["N", 0.8333, 1.0, 0.2151], ["N", 0.6667, 0.1667, 0.2151], ["N", 0.8333, 0.5, 0.2151], ["N", 0.0, 0.8333, 0.2151], ["N", 1.0, 0.3333, 0.2151], ["H", 0.3333, 1.0, 0.235], ["H", 0.1667, 0.1667, 0.235], ["H", 0.3333, 0.5, 0.235], ["H", 0.5, 0.8333, 0.235], ["H", 0.6667, 0.6667, 0.235], ["H", 0.6667, 0.1667, 0.235], ["H", 0.8333, 0.5, 0.235], ["H", 0.0, 0.8333, 0.235], ["H", 1.0, 0.3333, 0.235], ["O", 0.3096, 0.8911, 0.6627], ["O", 0.5713, 0.9325, 0.913], ["Nb", 0.8747, 0.0118, 0.7073], ["Nb", 0.2132, 0.2052, 0.6053], ["O", 0.1634, 0.0125, 0.6211], ["Nb", 0.153, 0.6797, 0.9476], ["O", 0.5296, 0.4944, 0.9632], ["O", 0.9072, 0.9039, 0.684], ["O", 0.0963, 0.6957, 0.8728], ["O", 0.6013, 0.6098, 0.6727], ["O", 0.1821, 0.6981, 0.6281], ["Nb", 0.2972, 0.7151, 0.6592], ["O", 0.7485, 0.7722, 0.7688], ["O", 0.1451, 0.2902, 0.583], ["O", 0.7725, 0.3838, 0.6988], ["O", 0.6856, 0.3513, 0.9655], ["O", 0.6027, 0.4457, 0.6356], ["O", 0.2933, 0.4299, 0.6682], ["O", 0.4087, 0.8139, 0.8638], ["Nb", 0.0481, 0.7573, 0.8022], ["O", 0.8022, 0.0148, 0.7979], ["O", 0.3252, 0.689, 0.9666], ["O", 0.3043, 0.7575, 0.9238], ["O", 0.6726, 0.8425, 0.5805], ["O", 0.7586, 0.0872, 0.6926], ["Nb", 0.1839, 0.6802, 0.754], ["O", 0.6157, 0.816, 0.9631], ["Nb", 0.6287, 0.12, 0.6062], ["Nb", 0.0175, 0.5217, 0.8917], ["Nb", 0.5919, 0.3126, 0.8868], ["O", 0.7127, 0.9161, 0.8719], ["O", 0.447, 0.5785, 0.7229], ["O", 0.6289, 0.0534, 0.8385], ["Nb", 0.6844, 0.4991, 0.6028], ["O", 0.0182, 0.583, 0.7843], ["O", 0.7385, 0.2149, 0.6408], ["O", 0.7663, 0.3153, 0.8152], ["O", 0.9325, 0.6487, 0.6789], ["Nb", 0.7374, 0.2249, 0.6767], ["Nb", 0.8078, 0.4601, 0.837], ["O", 0.1816, 0.5286, 0.8762], ["O", 0.4163, 0.243, 0.8993], ["O", 0.9098, 0.1906, 0.8487], ["Nb", 0.4876, 0.8506, 0.9442], ["O", 0.5817, 0.9411, 0.6224], ["Nb", 0.1022, 0.3122, 0.6632], ["Nb", 0.5352, 0.7699, 0.6051], ["O", 0.6828, 0.4594, 0.9128], ["O", 0.8426, 0.4314, 0.8742], ["Nb", 0.5924, 0.9686, 0.874], ["O", 0.045, 0.4994, 0.58], ["Nb", 0.0998, 0.4804, 0.8031], ["O", 0.1187, 0.8015, 0.583], ["O", 0.871, 0.5251, 0.6203], ["O", 0.1818, 0.7951, 0.8259], ["Nb", 0.9624, 0.5249, 0.6951], ["Nb", 0.038, 0.5313, 0.6145], ["Nb", 0.0348, 0.2706, 0.9416], ["O", 0.5389, 0.1569, 0.6805], ["Nb", 0.8802, 0.9367, 0.7759], ["O", 0.0928, 0.1648, 0.9253], ["Nb", 0.8045, 0.1536, 0.8221], ["O", 0.4954, 0.9918, 0.9642], ["O", 0.8681, 0.6322, 0.82], ["O", 0.0392, 0.5087, 0.9661], ["O", 0.7826, 0.1617, 0.5847], ["O", 0.1514, 0.8209, 0.9659], ["O", 0.0733, 0.4092, 0.6334], ["O", 0.1769, 0.8253, 0.7709], ["O", 0.6718, 0.3362, 0.5857], ["O", 0.3588, 0.7779, 0.7372], ["O", 0.0698, 0.1714, 0.6397], ["Mg", 0.0582, 0.9994, 0.6557], ["O", 0.3979, 0.6504, 0.6371], ["O", 0.9968, 0.2954, 0.7993], ["O", 0.3225, 0.1636, 0.9624], ["O", 0.3814, 0.6879, 0.583], ["O", 0.1586, 0.5939, 0.6808], ["O", 0.918, 0.8126, 0.6349], ["O", 0.5505, 0.4925, 0.5802], ["O", 0.2183, 0.5521, 0.7712], ["O", 0.9508, 0.3546, 0.677], ["O", 0.2646, 0.5799, 0.8242], ["O", 0.2552, 0.1189, 0.6689], ["O", 0.8286, 0.653, 0.9643], ["O", 0.4784, 0.1422, 0.6254], ["Nb", 0.4764, 0.5225, 0.6472], ["Nb", 0.0105, 0.8571, 0.6025], ["O", 0.944, 0.0284, 0.7418], ["O", 0.0112, 0.9047, 0.7953], ["O", 0.1822, 0.3578, 0.9647], ["O", 0.6932, 0.866, 0.7196], ["O", 0.0121, 0.5085, 0.8339], ["Nb", 0.4949, 0.7485, 0.7176], ["Mg", 0.8072, 0.7139, 0.6663], ["Mg", 0.278, 0.1821, 0.9283], ["O", 0.6199, 0.1635, 0.8862], ["O", 0.8321, 0.6779, 0.5845], ["O", 0.3196, 0.1776, 0.5811], ["O", 0.0312, 0.1835, 0.6922], ["O", 0.4977, 0.0221, 0.5807], ["O", 0.6231, 0.3937, 0.8526], ["Nb", 0.2339, 0.6775, 0.8525], ["O", 0.9975, 0.9906, 0.5824], ["O", 0.0118, 0.6219, 0.9209], ["O", 0.8805, 0.1666, 0.9637], ["Nb", 0.3876, 0.0837, 0.6574], ["O", 0.346, 0.351, 0.6239], ["Nb", 0.6833, 0.4957, 0.9489], ["O", 0.6066, 0.6582, 0.62], ["O", 0.0405, 0.593, 0.7287], ["O", 0.4497, 0.771, 0.6832], ["O", 0.0147, 0.3823, 0.9158]]}, "definitions": "The barrier for holes is the channel's valence edge less the insulator's, and that for electrons is the insulator's conduction edge less the channel's. By our own rule, the glass's valence edge passes over one filled level for every 20 anions, which in oxides usually puts it 0.2 to 0.7 eV under the highest, and with nitrogen can put it further. Its conduction edge passes over up to as many empty levels that are spread over fewer than ten atoms.", "run_times": ["r²SCAN and HSE06 on the channel's crystal (4 atoms): 11 s on 16 vCPUs (Intel Xeon).", "melt, quench and vibrations of the glass with PET-MAD, 6 runs (104 atoms): 1,626 to 1,750 s each on 4 vCPUs (AMD EPYC).", "r²SCAN relaxation of the glass in the DFT code, 6 runs (104 atoms): 154 to 998 s each on 16 vCPUs (AMD EPYC, Intel Xeon).", "levels of the glass in the DFT code, once with HSE06 and twice with dielectric-dependent PBE0, 6 runs (104 atoms): 451 to 1,021 s each on 16 vCPUs (AMD EPYC, Intel Xeon).", "melt and quench of the insulator on the channel with PET-MAD, 10 runs (281 atoms): 823 to 2,126 s each on 16 vCPUs (AMD EPYC, Intel Xeon).", "r²SCAN relaxation of the stack in the DFT code, 10 runs (371 atoms): 437 to 1,902 s each on 16 vCPUs (AMD EPYC, Intel Xeon)."]}